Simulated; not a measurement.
{"step": "MeCpH* → (MeCp)* + H*", "abbreviations": {"MeCpH": "1-methylcyclopentadiene, C6H8", "MeCp": "methylcyclopentadienyl, C6H7"}, "face": "ScSi(010)", "about": "Part of a network of reactions for the thermal atomic layer deposition of ScSi on itself. The slab was cut from the crystal at rev-vdW-DF2's lattice (a = 3.975, b = 9.870, c = 3.658 Å), and is 7.6 Å thick, with its lowest 50% of atoms held and Sc and Si outermost. In rev-vdW-DF2 it had the lowest surface energy of 26 endings of 9 low-index faces that aren't polar, each in its smallest cell, at chemical potentials midway between those of the film's equilibria with its two neighbouring solids. In rev-vdW-DF2's tests of this slab with Cl, CO and an adatom, a finer k-mesh than the energies' moved an energy of adsorption by up to 0.01 eV (0.6%), a wider cell (where the site was the same) by 0.007 eV (0.3%), and more held layers by 0.02 eV (1.1%), where the percentages are of those energies' mean size. Its low work function can bring the program's warning of density in the vacuum, but 7.5 Å more vacuum moved the energies of HN(CH₃)₂, CH₃ and Br by at most 0.001 eV (0.1% of their binding).", "method": "Plane-wave PAW DFT in our DFT code. rev-vdW-DF2 made the structures and vibrations, from starts that learned potentials proposed, and r²SCAN+rVV10, optB88-vdW and RPBE are single points on those structures. optB88-vdW is close kin to rev-vdW-DF2, so their agreement shows little, and RPBE has no dispersion, so it binds large fragments too weakly. A star marks what is adsorbed. Each fragment is alone in its cell on a clean face, where a film that grows is crowded and rough. Energies are electronic, with no zero-point energy unless they say so. The slab is Sc32Si32, with its lowest 32 atoms held, in a cell of 1.16 nm² by 25 Å, with a dipole correction. Its k-mesh is 2×2 shifted for structures and 3×3 for energies, which are extrapolated from a Gaussian smearing of 0.2 eV. Each energy had a search for lower electronic states. rev-vdW-DF2's also tested for a magnet, and the other methods have spin only where it found one. Wavenumbers are with the slab held still, so by the reduced mass the stretch of a bond to one of its atoms is too low, by up to about half where that atom is much the lighter. Reactants and products are each at their lowest found, and apart, from runs that aren't among those timed here. Free molecules and solids were relaxed in rev-vdW-DF2 too, in cells and meshes of their own, and each method has one cutoff for them and the slab. Atoms count as bonded within 1.22 times the sum of their covalent radii plus 0.1 Å, and hollows of different stacking aren't told apart.", "search": "The learned potential PET-MAD began 18 scans and 40 guesses with the bonds half made, and refined the lowest, which it also tried at 24 other places. Another learned potential climbed from 32 copies of the lowest tops. DFT tried 2 of the lowest paths, and a lower one may exist. Moves between sites and conformers are taken to be faster than the step. One calculator jumped between all these structures, which is the likely cause of any warning on its trajectory's energy.", "known_errors": ["Against 15 barriers of small molecules on Ru, Rh, Ir and NiAl, derived from measurements (three are those of functionals that match molecular beams, one of them RPBE), the mean absolute error was 0.41 eV (46% of the mean size) in rev-vdW-DF2, 0.50 (55%) in r²SCAN+rVV10, 0.35 (39%) in optB88-vdW and 0.16 (18%) in RPBE. On average rev-vdW-DF2 put the 7 from the gas 0.56 eV (77%) too low, the 5 splittings on the surface 0.29 eV (31%) too low and the 3 recombinations 0.28 eV (22%) too high. In rev-vdW-DF2, 29 differences between them of over 0.2 eV (0.87 on average) were 58% off, and 86% had the right sign. So rev-vdW-DF2 missed our pass mark (0.2 eV and 25%, with differences under 50% off and 85% right in sign). RPBE met it. Trends between faces are barely tested. No measured case had a halogen, a precursor or a large ligand, or was on Mo or a silicide.", "A random 162 steps were searched again on PET-MAD alone, about three times as hard and from another seed. In rev-vdW-DF2 its top was over 0.1 eV lower (about 14% of a typical barrier) in 24, and that much higher in 11. Only 10 of the lower ones were converged saddles that lead to the products, and those were at most 0.5 eV lower.", "As a test of the program alone, VASP made r²SCAN+rVV10 single points on the same structures for 1099 steps of smaller fragments without spin. Its barriers differed from our DFT code's by a mean 0.004 eV (0.6% of their mean size), and by at most 0.03."], "outcome": "The top is a saddle that was converged on DFT's forces, with a negative curvature along its mode. DFT relaxations from its two sides gave the structures before and after it. Those could stop at 0.05 eV/Å, so either may be a shelf and no true minimum.", "top_above_the_reactants_eV": {"rev-vdW-DF2": 0.21, "r²SCAN+rVV10": 0.25, "optB88-vdW": 0.25, "RPBE": 0.23, "range": "0.04 eV, 17% of their mean size (0.04 eV without RPBE)"}, "top_above_the_free_molecule_eV": {"rev-vdW-DF2": -1.29, "r²SCAN+rVV10": -1.32, "optB88-vdW": -1.32, "RPBE": 0.0, "range": "1.32 eV, 134% of their mean size (0.03 eV without RPBE)", "signs": "too near zero to tell"}, "reaction_energy_eV": {"rev-vdW-DF2": -1.09, "r²SCAN+rVV10": -1.17, "optB88-vdW": -1.14, "RPBE": -1.17, "range": "0.08 eV, 7% of their mean size (0.08 eV without RPBE)", "signs": "agree"}, "rates": {"about": "By transition-state theory, at kT/h over the highest in free energy of the top and the two sides, with no tunnelling, diffusion or count of equivalent paths. Where two fragments meet, a constant is per site, and is to be multiplied by both coverages. The adsorbate's atoms vibrate harmonically on a rigid slab, with imaginary modes and those under 50 cm⁻¹ raised to that, which understates the entropy of what is loosely bound.", "°C": [200, 300, 400], "forward": {"rev-vdW-DF2_zero_point_change_to_the_top_eV": -0.09, "rev-vdW-DF2_prefactor_over_the_top_at_300_°C_per_s": "7.1e+12", "log10_rate_constant_per_s": {"rev-vdW-DF2": [11.6, 11.9, 12.0], "r²SCAN+rVV10": [11.1, 11.5, 11.7], "optB88-vdW": [11.2, 11.5, 11.8], "RPBE": [11.3, 11.7, 11.9], "range": [0.5, 0.4, 0.3], "range_without_RPBE": [0.5, 0.4, 0.3]}}, "backward": {"rev-vdW-DF2_zero_point_change_to_the_top_eV": -0.03, "rev-vdW-DF2_prefactor_over_the_top_at_300_°C_per_s": "7.3e+12", "log10_rate_constant_per_s": {"rev-vdW-DF2": [-0.7, 1.7, 3.4], "r²SCAN+rVV10": [-1.9, 0.7, 2.5], "optB88-vdW": [-1.6, 1.0, 2.8], "RPBE": [-1.7, 0.8, 2.7], "range": [1.2, 1.0, 0.9], "range_without_RPBE": [1.2, 1.0, 0.9]}}, "from_the_gas": {"about": "Of an ideal gas that is trapped at every collision, and then either leaves or takes this step, on 15 sites a nm².", "collisions_per_site_and_s_at_10_Pa": [9000.0, 8200.0, 7600.0], "log10_chance_per_collision": {"rev-vdW-DF2": [0.0, 0.0, 0.0], "r²SCAN+rVV10": [0.0, 0.0, 0.0], "optB88-vdW": [0.0, 0.0, 0.0], "RPBE": [-4.3, -4.4, -4.4], "range": [4.3, 4.4, 4.4], "range_without_RPBE": [0.0, 0.0, 0.0]}}}, "in_rev-vdW-DF2": {"apart": {"MeCpH*": "C to 1 Sc (×4); C to 2 Sc", "(MeCp)*": "C to 1 Sc (×6)", "H*": "H to 2 Sc"}, "along_the_path": {"before": {"eV_against_the_top_on_the_structures_mesh": -0.06, "parting_C12–H13_Å": 1.17, "bonded": "C to 1 Sc (×6); H to 1 Sc"}, "top": {"eV_against_the_top_on_the_structures_mesh": 0.0, "parting_C12–H13_Å": 1.39, "bonded": "C to 1 Sc (×6); H to 1 Sc"}, "after": {"eV_against_the_top_on_the_structures_mesh": -0.68, "parting_C12–H13_Å": 2.43, "bonded": "C to 1 Sc (×6); H to 2 Sc and 1 Si"}}, "at_the_top": {"bonds_to_the_slab_Å": {"C1–Sc(s)": [2.76], "C5–Sc(s)": [2.45], "C6–Sc(s)": [2.56], "C8–Sc(s)": [2.6], "C10–Sc(s)": [2.5], "C12–Sc(s)": [2.4], "H13–Sc(s)": [2.02]}, "own_bonds_Å": {"C1–C5": 1.5, "C5–C6": 1.42, "C6–C8": 1.41, "C8–C10": 1.41, "C5–C12": 1.48, "C10–C12": 1.47, "C12–H13": 1.39}, "bader_charge_e": -0.89, "bader_charges_e": {"C1": -0.03, "C5": -0.16, "C6": -0.14, "C8": -0.11, "C10": -0.18, "C12": -0.11}, "work_function_eV": {"clean": 2.93, "with_it": 2.91}, "d_band_centre_of_the_bonded_atoms_when_clean_eV": 1.38, "largest_move_of_a_slab_atom_Å": 0.39, "wavenumbers_cm-1": "782i 78 81 94 191 207 255 296 303 353 556 582 605 678 734 814 826 835 876 941 969 986 1036 1045 1060 1172 1225 1270 1320 1371 1394 1418 1443 1455 1467 2783 2848 2903 2970 3111 3118 3138", "structure_Å": "C1 0.00 0.00 2.66; H2 -0.30 1.02 2.33; H3 0.27 0.14 3.73; H4 0.94 -0.32 2.16; C5 -1.12 -0.98 2.47; C6 -2.50 -0.64 2.57; H7 -2.88 0.38 2.59; C8 -3.26 -1.82 2.66; H9 -4.35 -1.87 2.72; C10 -2.40 -2.93 2.62; H11 -2.67 -3.98 2.73; C12 -1.01 -2.45 2.49; H13 -0.52 -2.91 1.28; H14 -0.19 -2.93 3.05; Sc(s) 0.42 0.80 0.06; Sc(s) -2.01 -1.89 0.38"}}, "notes": ["No barrier was sought between the gas and its adsorbed state."], "run_times": ["a search for a fragment's poses with the learned potential PET-MAD (78 atoms): 548 s on 16 vCPUs (AMD EPYC).", "a search for a step's saddles with the learned potential PET-MAD (78 atoms): 928 s on 16 vCPUs (AMD EPYC).", "rev-vdW-DF2 search for a saddle and its ends in our DFT code, with the learned potential PET-MAD choosing the steps (78 atoms): 1,125 s on 16 vCPUs (Intel Xeon).", "rev-vdW-DF2 relaxation of a slab in our DFT code (64 atoms): 66 s on 16 vCPUs (Intel Xeon).", "rev-vdW-DF2 single point on a slab in our DFT code, with a search for lower electronic states, 3 runs (64 to 78 atoms): 26 to 277 s each on 16 vCPUs (AMD EPYC, Intel Xeon).", "r²SCAN+rVV10 single point on a slab in our DFT code, with a search for lower electronic states, 2 runs (64 to 78 atoms): 99 to 154 s each on 16 vCPUs (AMD EPYC, Intel Xeon).", "optB88-vdW single point on a slab in our DFT code, with a search for lower electronic states, 2 runs (64 to 78 atoms): 34 to 141 s each on 16 vCPUs (AMD EPYC, Intel Xeon).", "RPBE single point on a slab in our DFT code, with a search for lower electronic states, 2 runs (64 to 78 atoms): 48 s each on 16 vCPUs (AMD EPYC, Intel Xeon).", "searches for saddles and their ends with a learned potential, and not DFT (78 atoms): 13 s on one shared H100.", "rev-vdW-DF2 force constants of an adsorbate by finite differences in our DFT code, 3 runs (78 atoms): 261 to 491 s each on 16 vCPUs (AMD EPYC, Intel Xeon)."]}